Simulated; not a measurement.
{"formula": "Ba7Sn(BO3)6", "space_group": "R-3", "property": "dielectric response", "method": {"name": "r²SCAN perturbation theory, at 0 K", "program": "dft", "known_error": "In our tests against measurements, in r²SCAN, electronic permittivities of main-group and closed-shell compounds were typically 4% too high (65 crystals), and static ones under 20 were 4% off (85, mostly measured at room temperature)."}, "notes": ["The indices and the reflectance, at normal incidence, hold well below the gap and above the vibrations, and the polarisability is by Clausius and Mossotti's relation. A single permittivity is a mean over directions, and the single index and the reflectance follow from the mean electronic permittivity. The principal indices are listed lowest first, and the birefringence is their spread.", "Tensors have x along a and y in the plane of a and b, and a Born tensor is that of the atom at its site's listed position, with a row for each direction of the field. An element's sites are numbered in the structure's order.", "The listed frequencies are harmonic, at Γ and transverse, with each degenerate set given once. Stability away from Γ wasn't calculated.", "The values leave out spin–orbit coupling.", "The remaining notes are on the crystal's structure and ground state.", "The gap in r²SCAN is typically 20 to 30% too narrow, by our tests."], "structure": {"cell": {"a": 13.11, "c": 9.603}, "sites": [["Ba", "3a", 0, 0, 0], ["Ba", "18f", 0.0357, 0.4665, 0.3037], ["Sn", "3b", 0, 0, 0.5], ["B", "18f", 0.0571, 0.1913, 0.2518], ["O", "18f", 0.0067, 0.2537, 0.2021], ["O", "18f", 0.0315, 0.1494, 0.3907], ["O", "18f", 0.0383, 0.866, 0.1755]], "relaxed_in": "r²SCAN", "starting_structure": "a measured one from the Crystallography Open Database"}, "values": {"static_permittivity": 11.5, "electronic_permittivity": 3.11, "ionic_permittivity": 8.39, "refractive_index": 1.76, "principal_refractive_indices": [1.761, 1.761, 1.766], "birefringence": 0.006, "reflectance_below_the_gap": 0.076, "electronic_polarisability_Å3_per_formula_unit": 46.9, "static_permittivity_tensor": [[11.6, 0, 0], [0, 11.6, 0], [0, 0, 11.3]], "electronic_permittivity_tensor": [[3.1, 0, 0], [0, 3.1, 0], [0, 0, 3.12]], "born_charges_e": [{"site": "Ba1", "mean": 2.75, "tensor": [[2.54, -0.08, 0], [0.08, 2.54, 0], [0, 0, 3.16]]}, {"site": "Ba2", "mean": 2.69, "tensor": [[2.73, 0.25, 0.21], [0.2, 2.76, 0.06], [0.25, 0, 2.57]]}, {"site": "Sn", "mean": 4.08, "tensor": [[4.04, -0.07, 0], [0.07, 4.04, 0], [0, 0, 4.17]]}, {"site": "B", "mean": 2.01, "tensor": [[2.37, -0.75, -0.24], [-0.69, 1.17, -1.0], [-0.41, -0.66, 2.51]]}, {"site": "O1", "mean": -1.94, "tensor": [[-2.2, 0.43, -0.26], [0.52, -1.89, 0.41], [-0.25, 0.33, -1.72]]}, {"site": "O2", "mean": -1.94, "tensor": [[-1.57, 0.09, -0.06], [0, -1.67, 0.74], [0.01, 0.55, -2.57]]}, {"site": "O3", "mean": -1.96, "tensor": [[-1.9, -0.19, -0.07], [-0.26, -1.98, -0.25], [-0.17, -0.2, -2.01]]}], "infrared_active_frequencies_cm-1": [60, 64, 80, 88, 111, 117, 129, 146, 162, 175, 185, 187, 221, 239, 247, 251, 271, 293, 333, 337, 567, 570, 605, 619, 739, 745, 908, 920, 1144, 1176, 1296, 1316], "permittivity_that_each_adds": [0.74, 0.28, 0.19, 0.32, 1.18, 0.03, 0.73, 0.32, 1.67, 0.13, 0.13, 0.17, 0.42, 0.58, 0.44, 0.23, 0.0, 0.03, 0.22, 0.08, 0.02, 0.0, 0.0, 0.0, 0.05, 0.01, 0.02, 0.0, 0.17, 0.06, 0.14, 0.0], "other_optical_frequencies_cm-1": [64, 73, 80, 100, 100, 130, 145, 153, 180, 195, 200, 223, 254, 255, 262, 290, 322, 331, 564, 568, 607, 611, 752, 757, 909, 931, 1131, 1232, 1305, 1305], "highest_polar_longitudinal_frequency_cm-1": 1345}, "ground_state": {"method": "r²SCAN", "program": "dft", "energy_above_hull_meV_per_atom": 0, "magnetic_order": "none"}, "notes_on_the_results": {"notes": ["Of the 8.39 that the ions add to the mean permittivity, 1.67 comes from the vibration at 162 cm⁻¹ (kinetic energy 69% O and 21% Ba), 1.18 from that at 111 cm⁻¹ (65% Ba, 18% O and 15% Sn) and 0.74 from that at 60 cm⁻¹ (88% Ba). The polar vibrations' mean frequency, weighted by what each adds and taken over inverse squares, is 117 cm⁻¹.", "The lowest optical vibration's kinetic energy is 88% Ba, and the highest one's 74% B and 26% O.", "The structure's symmetry forbids piezoelectricity."]}, "run_times": {"this_property": ["r²SCAN DFPT Γ-point phonons, permittivity and Born charges with their ground state (32 atoms, 3×3×3 k-mesh, further k-points of its own for the field's response): 81 s on 16 vCPUs (AMD EPYC)."]}}